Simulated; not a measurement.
{"formula": "Ti2AlN", "space_group": "P6_3/mmc", "property": "relaxed structure and ground state", "method": {"name": "MS2", "program": "VASP 6.6.1", "in_general": "The crystal is relaxed with density functional theory in VASP, a plane-wave PAW code, using MS2, a meta-GGA functional, with spin. DFT starts from a learned potential's guess (PET-MAD or PET-OMat) where that lies near the starting structure, and from the starting structure too where the guess goes far. A few collinear magnetic orders are tried wherever a moment survives, and the relaxation keeps the starting symmetry unless such an order lowers it. All this is at 0 K, for perfectly ordered crystals, without zero-point energy, spin–orbit coupling, a Hubbard U or long-range dispersion forces. VASP gives the energies, forces and stresses, and our own optimiser moves the atoms and the cell, with the stress corrected for the finite cutoff. In our tests, runs on one structure settled in states up to 0.17 eV per atom apart, and volumes were up to 8% too small."}, "structure": {"cell": {"a": 2.976, "c": 13.573}, "sites": [["Ti", "4f", "1/3", "2/3", 0.5857], ["Al", "2c", "1/3", "2/3", 0.25], ["N", "2a", 0, 0, 0]], "relaxed_in": "MS2", "starting_structure": "a calculated one from the Materials Project", "before_relaxation": {"space_group": "P6_3/mmc", "cell": {"a": 2.98, "c": 13.624}, "sites": [["Ti", "4f", "1/3", "2/3", 0.5858], ["Al", "2c", "1/3", "2/3", 0.25], ["N", "2a", 0, 0, 0]]}}, "values": {"volume_Å3_per_atom": 13.01, "density_g_per_cm3": 4.36, "formation_energy_eV_per_atom": -1.252, "band_gap_eV": 0.0, "magnetic_order": "none"}, "notes_on_the_results": {"notes": ["Relaxed Ti₂AlN: space group P6_3/mmc, 8 atoms in the primitive cell, 13.01 Å³ per atom, 4.36 g/cm³", "Neighbours: Ti has 3 N at 2.08 Å, 3 Al at 2.81 Å and 9 Ti (3 at 2.89 and 6 at 2.98 Å). Al has 6 Ti at 2.81 Å and 6 Al at 2.98 Å [anticuboctahedron]. N has 6 Ti at 2.08 Å [NTi₆ octahedron].", "Formation energy: −1.252 eV per atom, from hcp Ti (space group P6_3/mmc), fcc Al (space group Fm-3m) and N₂ molecules.", "Magnetism: no moments. No lower state came from starting with parallel spins.", "Band gap (MS2): none, so it is a metal. The density of states at the Fermi level, averaged over about 0.1 eV, is 0.44 per eV per atom."]}, "run_times": {"this_calculation": ["VASP, MS2 single point, 4 runs (8 atoms): from 72 s (363 k-points, light settings) to 2.6 min (507 k-points) on 4 vCPUs (Intel Xeon), summing to 6.8 min.", "The learned potential PET-OMat, finite-difference Hessian to precondition DFT's relaxation, 2 runs (8 atoms): 10 to 13 s each on 4 vCPUs (AMD EPYC).", "VASP, MS2 relaxation (8 atoms, 300 k-points, 4 steps): 5.3 min on 4 vCPUs (Intel Xeon).", "VASP, MS2 relaxation (8 atoms, 507 k-points, 3 steps): 2.4 min on 16 vCPUs (AMD EPYC).", "VASP, MS2 single point with band energies (8 atoms, 507 k-points, bands at 108 k-points): 5.3 min on 4 vCPUs (Intel Xeon).", "Together these used 1.8 vCPU-hours."]}}